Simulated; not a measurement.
{"formula": "SrMgAu2Si2", "space_group": "P-3m1", "property": "orbital make-up of the electronic states", "method": {"name": "r²SCAN, with Löwdin's projections of the states", "program": "our DFT code", "known_error": "In our tests on 61 crystals, our DFT code and VASP agreed within 0.05 eV on a centre and 1 point on a share nine times in ten, but another choice of orbitals often changes a share by 10 to 60% of itself, and typically moves a centre by 0.1 eV, or by 0.3 for an early metal's d and 0.7 for a metal's p."}, "notes": ["Our DFT code projects the states on free atoms' orbitals, made orthogonal by Löwdin's method, and our own script averages over energy, so counts and shares are approximate.", "A shell's centre is the mean energy of the middle 80% of its filled states, over all its element's atoms, and its marks are the means around their 10% and 90% points. Its count includes its share of the bonds, so a formally empty shell has one too.", "Energies are from the Fermi level, and states are counted down to −12 eV, or −17 for Si 3p. A shell may have gaps between its marks, so its centre is a mean and needn't be a level. Weight in a distant band can pull a mark far out, and the centre too.", "Densities of states are of both spins, and are converged to about 5%, except beside narrow peaks and in dips. Those at the Fermi level are averaged over about 0.1 eV, so beside a steep edge they take in its tail.", "The rest of the states lies in shells that aren't named, such as most elements' outer s, or in no orbital, as between the atoms. Most metals' empty p shells aren't projected on, so their neighbours' counts and shares take in part of that weight.", "The empty d shell of Sr is projected on for the shares, and not for the counts.", "The d shell of Sr is wide enough to take in part of the neighbours' states, so its weight at the Fermi level can be too high.", "These states are calculated without spin–orbit coupling, which would split Au 5d."], "structure": {"cell": {"a": 4.336, "c": 7.473}, "sites": [["Sr", "1a", 0, 0, 0], ["Mg", "1b", 0, 0, 0.5], ["Au", "2d", "1/3", "2/3", 0.3138], ["Si", "2d", "1/3", "2/3", 0.7115]], "relaxed_in": "r²SCAN", "starting_structure": "a calculated one from the Alexandria database"}, "values": {"filled_shells": {"Au 5d": {"electrons_per_atom": 9.6, "centre_eV": -5.65, "lower_mark_eV": -6.9, "upper_mark_eV": -4.1}, "Si 3p": {"electrons_per_atom": 3.6, "centre_eV": -3.19, "lower_mark_eV": -6.7, "upper_mark_eV": -0.6}}, "states_at_the_fermi_level_per_eV_per_atom": 0.35, "mean_states_per_eV_per_atom_in_ranges_from_the_fermi_level": {"−1.5 to 0 eV": 0.35, "−0.3 to 0 eV": 0.35, "0 to 0.3 eV": 0.36, "0 to 1.5 eV": 0.26}, "shares_at_the_fermi_level_percent": {"Si 3p": 52, "Sr 4d": 23, "Au 5d": 11, "the rest": 14}, "states_at_the_fermi_level_per_eV_per_atom_of_its_element": {"Sr 4d": 0.49, "Au 5d": 0.11, "Si 3p": 0.55}}, "ground_state": {"method": "r²SCAN", "program": "our DFT code", "energy_above_hull_meV_per_atom": 64, "magnetic_order": "none"}, "notes_on_the_results": {"notes": ["Within 1.5 eV of the Fermi level the density of states, per eV and atom and averaged over about 0.1 eV, is highest (0.44) at the lower end of that range. Within 1.5 eV of the Fermi level it is lowest (0.090) at +1.05 eV."]}, "run_times": {"this_property": ["Our DFT code, r²SCAN single point with density of states, 2 runs (6 atoms, 500 k-points, 2,916-point k-mesh for the density of states): 7 to 12 s each on 16 vCPUs (AMD EPYC).", "Of these, the runs added for the analysis of the shells (methods run: r²SCAN) used 3.2 vCPU-minutes.", "Of these, the runs added for the analysis of the Fermi level (methods run: r²SCAN) used 1.9 vCPU-minutes.", "A calculation may also rest on runs that weren't added for it."]}}